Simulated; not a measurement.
{"formula": "Ti3Fe8Ge", "space_group": "R3m", "property": "magnetic ground state among collinear orders", "method": {"name": "r²SCAN", "program": "dft", "known_error": "On metals of V to Ni other than oxides and halides in our tests, it told rightly whether a magnet has a net moment or is an antiferromagnet in 82 of 96, made strong magnets' net moments 14% too large on average, and gave moments to 13 of 22 that have no magnetic order. Its competing phases and elements may have used any of our builds. Put on one zero, their energies agreed within 0.13 meV per atom in nine of ten, but about one magnetic run in fifty ended in another state."}, "notes": ["The moments are spins alone, and a site's is that within a sphere whose radius is about 0.4 of its atom's shortest bond.", "A label such as Ti1 counts that element's sites, in the structure's order.", "Moments that are too large can reverse the polarisation's sign, as they do in iron.", "r²SCAN puts the magnetic metals Cr, Fe and Co too low in energy beside many of their compounds, so one that has been made can seem unstable, most of all where that element is among its competing phases.", "In our tests r²SCAN made most magnetic metals' net moments too large, a few by over half. A weak moment can be several times too large, and even a large one may not be real."], "caution": "Some of these results are doubtful; see the notes after them.", "values": {"magnetic_order": "ferrimagnetic", "kind_of_order_is_decided_in_this_method": true, "net_moment_μB_per_formula_unit": 15.27, "magnetisation_T": 1.13, "site_moments_μB": {"Ti1": -1.15, "Ti2": -1.09, "Ti3": -0.99, "Fe1": 2.52, "Fe2": 2.53, "Fe3": 2.53, "Fe4": 2.54}, "spin_polarisation_at_fermi_level_percent": -11, "list_of_orders": [{"order": "the ground state's order (spins opposed in none of the Fe4–Fe4 pairs at 2.40 Å, none of the Fe2–Fe3 pairs at 2.40 Å, none of the Fe2–Fe4 pairs at 2.41 Å, none of the Fe1–Fe4 pairs at 2.41 Å and all of the Fe4–Ti3 pairs at 2.79 Å)", "energy_meV_per_magnetic_atom": 0}, {"order": "spins opposed in none of the Fe4–Fe4 pairs at 2.40 Å, none of the Fe2–Fe3 pairs at 2.40 Å, none of the Fe2–Fe4 pairs at 2.41 Å, all of the Fe1–Fe4 pairs at 2.41 Å and all of the Fe4–Ti3 pairs at 2.79 Å", "energy_meV_per_magnetic_atom": 62}, {"order": "spins opposed in none of the Fe4–Fe4 pairs at 2.40 Å, none of the Fe2–Fe3 pairs at 2.40 Å, all of the Fe2–Fe4 pairs at 2.41 Å, none of the Fe1–Fe4 pairs at 2.41 Å and all of the Fe4–Ti3 pairs at 2.79 Å (0.3 to 1.1 μB on Ti)", "energy_meV_per_magnetic_atom": 107}]}, "structure": {"cell": {"a": 4.816, "c": 23.599}, "sites": [["Ti", "3a", 0, 0, 0], ["Ti", "3a", 0, 0, 0.1272], ["Ti", "3a", 0, 0, 0.5046], ["Fe", "3a", 0, 0, 0.3141], ["Fe", "3a", 0, 0, 0.8141], ["Fe", "9b", 0.1666, 0.8334, 0.3977], ["Fe", "9b", 0.1672, 0.8328, 0.8972], ["Ge", "3a", 0, 0, 0.628]], "relaxed_in": "r²SCAN", "starting_structure": "a guess, made by putting other elements into a known structure and scaling its cell"}, "ground_state": {"method": "r²SCAN", "program": "dft", "energy_above_hull_meV_per_atom": 91}, "notes_on_the_results": {"notes": ["By their coarse meshes of k-points, the list's energies can be several meV off.", "The polarisation is averaged over about 0.1 eV, and is negative since it favours the minority spin.", "This is the lowest state found from 57 collinear starts. The list's distances and energies, per Fe, are from rougher runs with fewer k-points, on the structure relaxed from parallel spins. Some spins of a parallel start turned over by themselves, so there is no relaxed parallel state to compare with. The list leaves out further states, from +112 up."]}}